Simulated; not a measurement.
{"formula": "RuGa2", "space_group": "Fddd", "property": "relaxed structure and ground state", "method": {"name": "rVV10", "program": "VASP 6.6.1", "in_general": "The crystal is relaxed with density functional theory in VASP, a plane-wave PAW code, using rVV10, a nonlocal van der Waals functional, with spin. DFT starts from a learned potential's guess (PET-MAD or PET-OMat) where that lies near the starting structure, and from the starting structure too where the guess goes far. A few collinear magnetic orders are tried wherever a moment survives, and the relaxation keeps the starting symmetry unless such an order lowers it. All this is at 0 K, for perfectly ordered crystals, without zero-point energy, spin–orbit coupling or a Hubbard U. VASP gives the energies, forces and stresses, and our own optimiser moves the atoms and the cell, with the stress corrected for the finite cutoff."}, "values": {"volume_Å3_per_atom": 14.8, "density_g_per_cm3": 8.99, "formation_energy_eV_per_atom": -0.316, "band_gap_eV": 0.1, "least_direct_gap_eV": 0.73, "magnetic_order": "none"}, "structure": {"origin_choice": 2, "cell": {"a": 4.826, "b": 8.354, "c": 8.812}, "sites": [["Ru", "8a", 0.125, 0.125, 0.125], ["Ga", "16f", 0.125, 0.4555, 0.125]], "relaxed_in": "rVV10", "starting_structure": "a calculated one from the Materials Project", "before_relaxation": {"space_group": "Fddd", "origin_choice": 2, "cell": {"a": 4.727, "b": 8.189, "c": 8.69}, "sites": [["Ru", "8a", 0.125, 0.125, 0.125], ["Ga", "16f", 0.125, 0.4559, 0.125]]}}, "notes_on_the_results": {"notes": ["Relaxed RuGa₂: space group Fddd, 6 atoms in the primitive cell, 14.80 Å³ per atom, 8.99 g/cm³", "Neighbours: Ru has 10 Ga (4 at 2.60, 2 at 2.76 and 4 at 2.80 Å). Ga has 5 Ru (2 at 2.60, 1 at 2.76 and 2 at 2.80 Å) and 5 Ga (2 at 2.62, 2 at 2.76 and 1 at 2.83 Å). The shortest Ru–Ru distance is 3.27 Å.", "Formation energy: −0.316 eV per atom, from hcp Ru (space group P6_3/mmc) and α-Ga (space group Cmce).", "Magnetism: no moments survive from a start with parallel spins.", "Band gap (rVV10): 0.10 eV, indirect, from Γ to a point near k = (0.67, 0, 0). The least direct gap is 0.73 eV, at a point near k = (0, 0.01, 0.55). Here k is in the reciprocal axes of the conventional cell."]}, "run_times": {"this_calculation": ["VASP, rVV10 single point, 2 runs (6 atoms): 34 s (63 k-points, spin-polarised, light settings) and 38 s (6×6×6 k-mesh) on 16 vCPUs (AMD EPYC).", "The learned potential PET-OMat, finite-difference Hessian to precondition DFT's relaxation (6 atoms): 10 s on 4 vCPUs (AMD EPYC).", "VASP, rVV10 relaxation (6 atoms, 5×5×5 k-mesh, 3 steps): 85 s on 16 vCPUs (Intel Xeon).", "VASP, rVV10 single point with band energies (6 atoms, 6×6×6 k-mesh, bands at 309 k-points): 93 s on 16 vCPUs (Intel Xeon).", "Together these used 67 vCPU-minutes."]}}